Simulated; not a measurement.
{"formula": "Co3Ni4", "space_group": "I4/mmm", "property": "Raman spectrum", "method": {"name": "harmonic modes at Γ, from force constants by displacements in r²SCAN", "program": "The DFT code, with our own scripts for the modes and their symmetries", "known_error": "In our tests on 8 metals, half of 23 measured Raman lines were met within 2.1%, but three were 13 to 15% off."}, "notes": ["The lines' areas aren't calculated.", "Scattering by magnons is left out.", "The k-points can move a metal's low modes far: in our tests a denser mesh raised one by half in one metal, and made a large imaginary one real in another.", "The remaining notes are on the crystal's structure and ground state.", "r²SCAN puts the magnetic metals Cr, Fe and Co too low in energy beside many of their compounds, so one that has been made can seem unstable, most of all where that element is among its competing phases.", "r²SCAN can give a metal moments that are too large, or that the real one lacks, and can choose the wrong order."], "caution": "Some of these results are doubtful; see the notes after them.", "values": {"lines_allowed_by_symmetry": 6, "strongest_line_cm-1": null, "strongest_line_percent_of_area": null, "strongest_line_efficiency_1e-9_per_cm_per_sr": null, "total_efficiency_1e-9_per_cm_per_sr": null, "lines": [{"frequency_cm-1": 104, "symmetry": "Eg", "kinetic_energy_and_motion": "Ni 87%"}, {"frequency_cm-1": 150, "symmetry": "A1g", "kinetic_energy_and_motion": "Ni 89%"}, {"frequency_cm-1": 169, "symmetry": "Eg", "kinetic_energy_and_motion": "Ni 53%, Co 47%"}, {"frequency_cm-1": 201, "symmetry": "Eg", "kinetic_energy_and_motion": "Ni 61%, Co 39%"}, {"frequency_cm-1": 252, "symmetry": "A1g", "kinetic_energy_and_motion": "Ni 67%, Co 33%"}, {"frequency_cm-1": 284, "symmetry": "A1g", "kinetic_energy_and_motion": "Co 56%, Ni 44%"}], "optical_modes_by_where_symmetry_allows_them": {"Raman": "3A1g + 3Eg", "infrared": "3A2u + 3Eu"}}, "structure": {"cell": {"a": 2.459, "c": 24.513}, "sites": [["Co", "2a", 0, 0, 0], ["Co", "4e", 0, 0, 0.2855], ["Ni", "4e", 0, 0, 0.1434], ["Ni", "4e", 0, 0, 0.4287]], "relaxed_in": "r²SCAN", "starting_structure": "a calculated one from the Alexandria database"}, "ground_state": {"method": "r²SCAN", "program": "dft", "energy_above_hull_meV_per_atom": 19, "magnetic_order": "ferromagnetic"}, "notes_on_the_results": {"notes": ["In r²SCAN the crystal has no gap, so any laser would be in resonance.", "A separate calculation of its harmonic spectrum, by frozen waves, found no imaginary mode at its own wavevectors."]}, "run_times": {"this_property": ["r²SCAN finite-difference Γ-point phonons with their ground state (7 atoms, 1,323 k-points, spin-polarised): 11 min on 16 vCPUs (Intel Xeon)."]}}